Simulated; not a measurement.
{"formula": "Ni20AlB14", "space_group": "Fm-3m", "property": "surface energy and work function", "of": {"face": "(1 0 0)", "termination": "B, with 4 B at 0.92 Å beneath it as cut"}, "method": {"name": "r²SCAN on a slab", "program": "dft", "known_error": "In our r²SCAN tests, work functions were 0.2 eV too low on average and up to 0.7 (37 faces of 16 crystals), and five elements' mean surface energies within 21% of measurement; compounds' are untested."}, "notes": ["The slab has no spin, so any moment that Ni would take up at the face is left out.", "The surface stress is rough: in our test on one face of a metal, it went from 0.8 to 1.9 N/m with the mesh and the thickness.", "The cut isn't flat, but goes round some atoms.", "The cut breaks 35.7 Ni–Ni (2.48 to 2.62 Å), 28.6 Ni–B (2.11 to 2.24 Å) and 14.3 B–B (1.81 Å) bonds per nm², for the two new faces together.", "The slab is bare and stoichiometric. A learned potential (PET-OMat) chose its cut and starting positions, from which r²SCAN relaxed it. A reconstruction may have been missed, and no other thickness was tried."], "structure": {"cell": {"a": 10.579}, "sites": [["Ni", "32f", 0.3784, 0.3784, 0.3784], ["Ni", "48h", 0, 0.1672, 0.1672], ["Al", "4a", 0, 0, 0], ["B", "24e", 0.2765, 0, 0], ["B", "32f", 0.1895, 0.1895, 0.1895]], "relaxed_in": "r²SCAN", "starting_structure": "a calculated one from the Materials Project", "slab": {"atoms": 70, "thickness_A": 10.6, "surface_cell": {"a": 7.48, "b": 7.48, "gamma": 90.0}}}, "values": {"surface_energy_J_per_m2": 1.96, "work_function_eV": 5.37, "tensile_surface_stress_averaged_over_directions_N_per_m": 3.4, "outer_atoms_move_out_from_slab_middle_A": {"B": -0.52}}, "ground_state": {"method": "r²SCAN", "program": "dft", "energy_above_hull_meV_per_atom": 32, "magnetic_order": "none"}, "notes_on_the_results": {"notes": ["Another cut of this face gives 1.9 J/m²."]}, "run_times": {"this_property": ["The learned potential PET-OMat, first guess at the structure, which DFT may not use (35 atoms): 9 s on 4 vCPUs (Intel Xeon).", "The learned potential PET-OMat, screening and relaxations of candidate slabs, 4 runs: from 51 s (at most 112 atoms, 1 face) to 2.4 min (at most 112 atoms, 3 faces) on 16 vCPUs, summing to 6.8 min.", "r²SCAN relaxation in a fixed cell, 5 runs (cell with vacuum): from 35 s (70 atoms, 25 k-points, 6 steps) to 7.6 min (105 atoms, 20 k-points, 12 steps) on 16 vCPUs (AMD EPYC), summing to 11 min.", "r²SCAN single point, 8 runs: from 43 s (70 atoms, 64 k-points, cell with vacuum) to 4.2 min (105 atoms, 48 k-points, cell with vacuum) on 16 vCPUs (AMD EPYC), summing to 13 min.", "Together these used 8.4 vCPU-hours.", "These runs were for 5 cuts of its faces together."]}}